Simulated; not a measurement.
{"subject": "InAlP₂ with C on 6.25% of the P sites (1.4×10²¹ cm⁻³)", "series": ["Dopants on 6.25% of the P sites of InAlP₂ (1.4×10²¹ cm⁻³)", "C on P in InAlP₂"], "host": {"name": "InAlP₂", "space_group": "P-4m2", "conventional_vectors_ang": {"a": [0.0, -4.016, 0.0], "b": [4.016, 0.0, 0.0], "c": [0.0, 0.0, 5.694]}, "about": "Its lattice was relaxed beforehand in our DFT code, with r²SCAN. It's an ordered model of an alloy whose real crystals are usually disordered.", "conduction_edge_at": "M", "valence_edge_at": "Γ"}, "cell": {"about": "One neutral dopant in a periodic cell with the undoped lattice, so the dopants form an ordered array, all of them substitutional, with no pairs, clusters or compensating defects. It doesn't show whether so much can be dissolved, or how much of it would be active in a real sample. In particular, one neutral dopant can't form a negative DX centre by taking another's electron.", "formula": "In8Al8P15C", "nearest_dopants_apart_ang": 9.8, "vectors_ang": [[0.0, 8.033, 5.694], [8.033, 0.0, -5.694], [0.0, 8.033, -5.694]]}, "structure": {"method": "r²SCAN in VASP 6.6.1 (our patched build), on a k-mesh of 3×3×3, through Γ, with our own optimiser. PBEsol first relaxed 6 starts with no symmetry in a cell of 64 atoms: the dopant on its site, with its neighbours moved out or in, with a bond broken in either of two ways, and shaken. r²SCAN then relaxed the lowest few there, each with the symmetry that it nearly had, and the best once more with no symmetry and a bond stretched. The lowest, and up to three others that might be lower at this concentration, were then relaxed in this cell. A form with less symmetry is taken only if it's lower by about 0.03 eV. In r²SCAN, a dopant whose valence differs from the replaced atom's began with a moment, and unless one is given lost it, or was lower without it. A hybrid's own relaxation, which wasn't run, might trap a carrier that this leaves free.", "site": "P site, beside 2 Al and 2 In", "point_group": "mm2", "keeps_the_site's_symmetry": true, "dopant's_move_ang": 0.04, "bonds_ang": ["Al 2.012", "Al 2.012", "In 2.242", "In 2.242"], "the_replaced_atom's_bonds_ang": ["Al 2.389", "Al 2.389", "In 2.538", "In 2.538"], "atoms_near_the_dopant_ang": ["C 0.000 0.000 0.000", "Al 1.705 0.000 1.068", "Al -1.705 0.000 1.068", "In 0.000 -1.756 -1.393", "In 0.000 1.757 -1.393", "P 1.984 -1.973 2.498", "P -1.984 1.973 2.498", "P 1.984 1.973 2.498", "P -1.984 -1.973 2.498", "P 3.933 0.000 -0.026", "P -3.933 0.000 -0.026", "P 0.000 3.972 -0.058", "P 0.000 -3.972 -0.058", "P -1.959 -1.988 -3.101", "P 1.960 -1.988 -3.101", "P -1.959 1.988 -3.101", "P 1.960 1.988 -3.101"]}, "lattice_strain": {"method": "r²SCAN in VASP 6.6.1 (our patched build): the doped cell's stress, less the undoped cell's and corrected for the plane waves' cutoff and the forces left on its atoms, over the host's stiffness. This is the strain that would free the cell, to first order, averaged over the dopant's orientations. It includes the free carriers' own effect. The bands below are at the undoped lattice, and the gap's further change is the undoped host's under this strain, in r²SCAN.", "known_error": "Against measured lattices, for 17 dopants in Si, Ge, diamond, GaAs, GaSb and two oxides, the median error in the strain over the dopants' density was 0.25 Å³, or 9%, with every sign right, which passed our check. In those oxides, Nb's in SrTiO₃ was 1% too large, and Sn's in In₂O₃ 37% too small. It has no layered host.", "mean_linear_strain_percent": -0.952, "by_axis_percent": {"across c": -1.106, "along c": -0.644}, "linear_strain_over_the_dopants'_density_ang3": -7.0, "gap's_further_change_eV": -0.066}, "bands": {"method": "Each method is a self-consistent run in VASP 6.6.1 (our patched build) on the structure above, with a Gaussian smearing of 0.08 eV and no spin–orbit coupling. Our own script unfolds its orbitals by projecting them on the host's Bloch states. A doped cell's band edge is where most of the weight of the host's edge state has gone, so the dopant's own states may lie in the gap beyond it. Where the dopant splits degenerate states, an edge or valley is the mean of those that fold onto one k-point of the cell. Changes are from the same cell with no dopant, and an edge's own shift is against the mean potential at the cores of the host's atoms beyond the dopant's neighbours. A share on an atom is that of the weight within all the atoms' spheres. Carriers count as free where over half of their orbital (or 35%, if that gives a whole number of them) lies on the host's few states nearest the edge, or nearly all on its nearest dozen, and the edge itself holds some. Two filled orbitals that share one such state evenly count as one. The plane waves reach 430 eV, with the PAW files Al_GW, C_GW, In_d_GW and P_GW. The undoped host's Fermi surface for that many carriers comes from fine k-meshes of its primitive cell, in the same method, at 0 K, and gives the rigid bands' values. The unfolded band's shift and slope at 4 pairs of k-points then give the values with the dopant, and those with the same carriers in a uniform background in its place. Those points lie away from the array's Bragg planes, on HSE06's surface for the nearest of 0.5, 1, 2 or 3 carriers in the cell. An ordered array also slows an orbital just by mixing in the host's states that it folds nearby, as a random alloy wouldn't. So the slope is divided by that which the same mixture of up to 14 of the nearest would have in the rigid bands. The Fermi level and the edges keep the array's repulsion between those states, except among nearly level ones, whose mean is taken. The optical mass is ne²/ε₀ωp², with ωp unscreened, so a measured plasma edge lies lower by about √ε∞. It has no enhancement by phonons. None of these functionals has the carriers' dynamical screening, which narrows a real doped crystal's gap, and only the hybrid has part of their exchange. The array folds host states near the valence edge onto each other, and the dopant's self-consistent potential mixes them. The scattering potential is the root-mean-square matrix element between those that first become nearly level, about 0.21 eV from the edge and 0.78 Å⁻¹ apart, times the cell's volume. Where a second band is nearly level at the same wavevector, the mean includes the element with it too, which may be zero by symmetry. In the Born approximation the rate of scattering between them goes as its square. It isn't a mobility, and says nothing of scattering between other states. It's left out where the dopant mixes them strongly with further levels.", "known_error": "The masses missed our check against measured plasma energies: for 10 pairs of host and dopant, HSE06's median error was 32%, and the meta-GGAs' 19 to 34%. In HSE06, Mo in In₂O₃ got no mass, and counts as a miss. P in Ge was within 1%, Sn in In₂O₃ about 10% too light, C in GaAs 45% too heavy, and Nb in SrTiO₃ 65% too light. Two labs' masses for Al in ZnO themselves differ by a factor of 1.8. The rise of the absorption edge, or of the Fermi level over the valence edge, missed our check: for 10 donors in oxides and GaN, HSE06's was always above the measured one, by a median of 0.24 eV, or 82%, and the meta-GGAs' by 0.23 to 0.29 eV. It had the right order in 39 of the 41 pairs of one lab's samples that differ by over 0.05 eV. The gap's narrowing by carriers missed our check: for Si in β-Ga₂O₃ and Zn in GaAs, HSE06 gave only about 12% of that inferred from measurements, and the meta-GGAs about 5%. In our tests on F in ZnO and Al in Si, a cutoff of 620 eV with finer grids moved the meta-GGAs' change of gap, Fermi level and mass by at most 1%. For Al in 54 atoms of Si, a finer k-mesh moved HSE06's by 3%, 1% and under 1%. The array's shape matters. For 147 dopants in two shapes of cell, scaled to one concentration, r²SCAN's change of gap differed by a median of 0.012 eV (28% of it), and for one in ten by over 0.04 eV, or more than its own size. Between two shapes of cell, for 120 donors and acceptors in r²SCAN, the dopant's effect on the Fermi level differed by a median of 0.006 eV (2% of its depth), and for one in ten by over 0.04 eV (9%). Its effect on the mass differed by under 4% of the mass for nine in ten.", "HSE06, a screened hybrid": {"k_mesh": "2×2×2, shifted off Γ", "spin": "It was run without spin.", "outcome": "Each dopant gives 1 free hole to the host's valence band, or 1.4×10²¹ cm⁻³.", "undoped_gap_eV": 2.265, "gap_change_eV": -0.06, "conduction_edge": {"shift_eV": 0.087, "weight_kept_percent": 99, "on_the_dopant_percent": 1.9, "split_between": [{"shift_eV": 0.004, "weight_percent": 72}, {"shift_eV": 0.205, "weight_percent": 17}, {"shift_eV": 0.478, "weight_percent": 10}]}, "valence_edge": {"shift_eV": 0.147, "weight_kept_percent": 98, "on_the_dopant_percent": 4.5}, "next_valleys": [{"band": "conduction", "at": "0.21 of the way from Γ to Z", "from_the_edge_when_undoped_eV": 0.136, "change_eV": -0.074}, {"band": "conduction", "at": "R", "from_the_edge_when_undoped_eV": 0.327, "change_eV": -0.061}], "free_holes": {"with_the_dopant": {"fermi_level_below_the_valence_edge_eV": 0.309, "fermi_level_below_the_conduction_edge_eV": 2.514, "optical_mass_in_electron_masses": 0.677, "unscreened_plasma_energy_eV": 1.67}, "undoped_in_a_uniform_background": {"gap_change_eV": 0.011, "fermi_level_below_the_valence_edge_eV": 0.317, "optical_mass_in_electron_masses": 0.659, "unscreened_plasma_energy_eV": 1.69}, "undoped_with_rigid_bands": {"fermi_level_below_the_valence_edge_eV": 0.306, "optical_mass_in_electron_masses": 0.662, "optical_mass_by_axis": {"across c": 0.651, "along c": 0.685}, "unscreened_plasma_energy_eV": 1.68, "states_at_the_fermi_level_per_eV_cm3": 9e+21}}, "band_at_the_fermi_surface": {"slope_over_the_undoped_band's": 0.98, "at_each_pair_of_k_points": [1.03, 0.95, 0.98, 0.97], "with_only_the_seven_nearest_put_down_to_the_array": 0.98, "with_the_array's_own_slowing": 0.97, "weight_kept_percent": 97, "on_the_dopant_percent": 4.4, "mostly_in_its_shell": "p", "on_the_replaced_atom_when_undoped_percent": 4.8}, "scattering_potential_for_holes_eV_ang3": 6.0}, "r²SCAN, a meta-GGA": {"k_mesh": "6×6×6, shifted off Γ", "spin": "It was run without spin.", "outcome": "Each dopant gives 1 free hole to the host's valence band, or 1.4×10²¹ cm⁻³.", "undoped_gap_eV": 1.92, "gap_change_eV": -0.012, "conduction_edge": {"shift_eV": 0.089, "weight_kept_percent": 98, "on_the_dopant_percent": 2.2, "split_between": [{"shift_eV": 0.013, "weight_percent": 74}, {"shift_eV": 0.222, "weight_percent": 15}, {"shift_eV": 0.488, "weight_percent": 9}]}, "valence_edge": {"shift_eV": 0.101, "weight_kept_percent": 98, "on_the_dopant_percent": 4.7}, "next_valleys": [{"band": "conduction", "at": "0.21 of the way from Γ to Z", "from_the_edge_when_undoped_eV": 0.134, "change_eV": -0.071}, {"band": "conduction", "at": "R", "from_the_edge_when_undoped_eV": 0.267, "change_eV": -0.063}], "free_holes": {"with_the_dopant": {"fermi_level_below_the_valence_edge_eV": 0.285, "fermi_level_below_the_conduction_edge_eV": 2.193, "optical_mass_in_electron_masses": 0.715, "unscreened_plasma_energy_eV": 1.62}, "undoped_in_a_uniform_background": {"gap_change_eV": 0.054, "fermi_level_below_the_valence_edge_eV": 0.293, "optical_mass_in_electron_masses": 0.697, "unscreened_plasma_energy_eV": 1.64}, "undoped_with_rigid_bands": {"fermi_level_below_the_valence_edge_eV": 0.297, "optical_mass_in_electron_masses": 0.688, "optical_mass_by_axis": {"across c": 0.674, "along c": 0.718}, "unscreened_plasma_energy_eV": 1.65, "states_at_the_fermi_level_per_eV_cm3": 9.4e+21}, "rigid_bands'_change_with_spin_orbit_coupling": {"fermi_level's_depth_eV": 0.026, "optical_mass_percent": 4}}, "band_at_the_fermi_surface": {"slope_over_the_undoped_band's": 0.96, "at_each_pair_of_k_points": [0.97, 0.96, 0.96, 0.96], "with_only_the_seven_nearest_put_down_to_the_array": 0.96, "with_the_array's_own_slowing": 0.96, "weight_kept_percent": 98, "on_the_dopant_percent": 4.6, "mostly_in_its_shell": "p", "on_the_replaced_atom_when_undoped_percent": 4.8}, "scattering_potential_for_holes_eV_ang3": 6.0}, "TASK, a meta-GGA made for band gaps": {"k_mesh": "6×6×6, shifted off Γ", "spin": "It was run without spin.", "outcome": "Each dopant gives 1 free hole to the host's valence band, or 1.4×10²¹ cm⁻³.", "undoped_gap_eV": 2.321, "gap_change_eV": 0.019, "conduction_edge": {"shift_eV": 0.131, "weight_kept_percent": 98, "on_the_dopant_percent": 0.7}, "valence_edge": {"shift_eV": 0.113, "weight_kept_percent": 98, "on_the_dopant_percent": 4.8}, "next_valleys": [{"band": "conduction", "at": "0.21 of the way from Γ to Z", "from_the_edge_when_undoped_eV": 0.366, "change_eV": -0.096}, {"band": "conduction", "at": "R", "from_the_edge_when_undoped_eV": 0.37, "change_eV": -0.105}], "free_holes": {"with_the_dopant": {"fermi_level_below_the_valence_edge_eV": 0.294, "fermi_level_below_the_conduction_edge_eV": 2.634, "optical_mass_in_electron_masses": 0.695, "unscreened_plasma_energy_eV": 1.64}, "undoped_in_a_uniform_background": {"gap_change_eV": 0.035, "fermi_level_below_the_valence_edge_eV": 0.303, "optical_mass_in_electron_masses": 0.678, "unscreened_plasma_energy_eV": 1.66}, "undoped_with_rigid_bands": {"fermi_level_below_the_valence_edge_eV": 0.307, "optical_mass_in_electron_masses": 0.671, "optical_mass_by_axis": {"across c": 0.656, "along c": 0.701}, "unscreened_plasma_energy_eV": 1.67, "states_at_the_fermi_level_per_eV_cm3": 9e+21}}, "band_at_the_fermi_surface": {"slope_over_the_undoped_band's": 0.96, "at_each_pair_of_k_points": [0.97, 0.96, 0.96, 0.96], "with_only_the_seven_nearest_put_down_to_the_array": 0.96, "with_the_array's_own_slowing": 0.96, "weight_kept_percent": 98, "on_the_dopant_percent": 5.0, "mostly_in_its_shell": "p", "on_the_replaced_atom_when_undoped_percent": 4.9}, "scattering_potential_for_holes_eV_ang3": 3.0, "notes": ["This method puts another state lowest at the conduction edge's k-point than the others do, so its edge and its change of gap are that state's."]}, "LAK, a meta-GGA made for gaps and bonding": {"k_mesh": "6×6×6, shifted off Γ", "spin": "It was run without spin.", "outcome": "Each dopant gives 1 free hole to the host's valence band, or 1.4×10²¹ cm⁻³.", "undoped_gap_eV": 2.325, "gap_change_eV": -0.018, "conduction_edge": {"shift_eV": 0.095, "weight_kept_percent": 98, "on_the_dopant_percent": 2.5, "split_between": [{"shift_eV": 0.033, "weight_percent": 82}, {"shift_eV": 0.487, "weight_percent": 11}]}, "valence_edge": {"shift_eV": 0.112, "weight_kept_percent": 98, "on_the_dopant_percent": 5.1}, "next_valleys": [{"band": "conduction", "at": "0.21 of the way from Γ to Z", "from_the_edge_when_undoped_eV": 0.137, "change_eV": -0.057}, {"band": "conduction", "at": "R", "from_the_edge_when_undoped_eV": 0.324, "change_eV": -0.08}], "free_holes": {"with_the_dopant": {"fermi_level_below_the_valence_edge_eV": 0.27, "fermi_level_below_the_conduction_edge_eV": 2.577, "optical_mass_in_electron_masses": 0.752, "unscreened_plasma_energy_eV": 1.58}, "undoped_in_a_uniform_background": {"gap_change_eV": 0.048, "fermi_level_below_the_valence_edge_eV": 0.279, "optical_mass_in_electron_masses": 0.735, "unscreened_plasma_energy_eV": 1.6}, "undoped_with_rigid_bands": {"fermi_level_below_the_valence_edge_eV": 0.282, "optical_mass_in_electron_masses": 0.727, "optical_mass_by_axis": {"across c": 0.715, "along c": 0.752}, "unscreened_plasma_energy_eV": 1.61, "states_at_the_fermi_level_per_eV_cm3": 9.7e+21}}, "band_at_the_fermi_surface": {"slope_over_the_undoped_band's": 0.97, "at_each_pair_of_k_points": [0.98, 0.96, 0.97, 0.97], "with_only_the_seven_nearest_put_down_to_the_array": 0.97, "with_the_array's_own_slowing": 0.96, "weight_kept_percent": 98, "on_the_dopant_percent": 5.6, "mostly_in_its_shell": "p", "on_the_replaced_atom_when_undoped_percent": 4.8}, "scattering_potential_for_holes_eV_ang3": 3.0}, "agreement": "The methods agree on the number of free carriers. At the undoped lattice the gap narrows in HSE06, r²SCAN and LAK, and widens in TASK. Against the rigid bands', the optical mass changes by no more than 8% in HSE06, r²SCAN, TASK and LAK."}, "repeat_in_a_second_code": {"method": "This case was drawn to be run in PBEsol in both VASP and Quantum ESPRESSO 7.5 (PseudoDojo's norm-conserving potentials, at 90 Ry), on the same structure and k-points. That tests the programs and potentials, and not the functional or our unfolding, since both take VASP's weights. Nor are these strains predictions, as the atoms aren't at rest in PBEsol.", "gap_change_eV": {"VASP": -0.003, "Quantum ESPRESSO": -0.004}, "valence_band's_slope_over_the_undoped_one's": {"VASP": 0.959, "Quantum ESPRESSO": 0.959, "difference_percent": 0}, "scattering_potential_for_holes_eV_ang3": {"VASP": 12, "Quantum ESPRESSO": 12, "difference_percent": 0}, "linear_strain_over_the_dopants'_density_ang3": {"VASP": -6.74, "Quantum ESPRESSO": -6.73, "difference_percent": 0}}, "run_times": ["PBEsol bands of the doped cell in Quantum ESPRESSO (32 atoms): 394 s on 32 vCPUs (AMD EPYC).", "PBEsol bands of the undoped cell in Quantum ESPRESSO (32 atoms): 389 s on 32 vCPUs (Intel Xeon)."]}